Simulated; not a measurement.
{"formula": "Na2Np2O7", "space_group": "P2_1/c", "property": "altermagnetism and spin splitting", "method": {"name": "r²SCAN+U (U = 1 eV on Np)", "program": "dft", "known_error": "Its classing of a given order agreed with a second analysis for all 137 antiferromagnets in our tests, so it is as sure as the calculated order and structure."}, "notes": ["These values belong to the calculated collinear order, which may well not be the real one, and another order would have others.", "The values leave out spin–orbit coupling.", "The remaining notes are on the crystal's structure and ground state.", "The moments on neptunium are the spins alone, without the orbital moment, which opposes the spin and is usually as large or larger. The real moments on neptunium, and their order, may be quite different, or they may vanish.", "With spin–orbit coupling a gap in r²SCAN+U is usually too narrow, so it needn't be nearer the real one than the gap without.", "r²SCAN+U can choose the wrong magnetic order, or give one to a crystal that really has none."], "values": {"is_altermagnet": false, "largest_spin_moment_within_a_sphere_μB": 0.86, "best_other_order_less_best_altermagnet_meV_per_magnetic_atom": -3.2}, "structure": {"cell": {"a": 6.293, "b": 7.844, "c": 6.906, "beta": 111.86}, "sites": [["Na", "4e", 0.497, 0.1203, 0.7628], ["Np", "4e", 0.0035, 0.1227, 0.2759], ["O", "2a", 0, 0, 0], ["O", "4e", 0.0268, 0.1385, 0.615], ["O", "4e", 0.3116, 0.6364, 0.3287], ["O", "4e", 0.3159, 0.1138, 0.3806]], "relaxed_in": "r²SCAN+U (U = 1 eV on Np)", "starting_structure": "a guess, made by putting other elements into another crystal's structure, and relaxing or resizing it with learned potentials"}, "ground_state": {"method": "r²SCAN+U", "program": "dft", "energy_above_hull_meV_per_atom": 5, "magnetic_order": "antiferromagnetic"}, "notes_on_the_results": {"notes": ["In the calculated order, spins are opposed in all of the Np–Np pairs at 3.66 Å and in all at 3.94 Å. The real crystal's pattern can be another.", "It isn't an altermagnet, since an inversion takes one spin's atoms to the other's, which makes the two spins' bands the same at every k-point. Of the orders that were searched, the best altermagnet lies 3.2 meV per Np higher. That compares the best order of each sort on the structure and k-points of the search's rougher runs, and so leaves out what each gains by relaxing.", "The remaining notes are on the crystal's structure and ground state.", "The crystal lies 5 meV per atom above another structure of this formula, one built by analogy with a form of Na₂U₂O₇, in space group C2/m."]}}